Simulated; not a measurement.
{"formula": "RbSc(SeO3)2", "space_group": "P6_3mc", "property": "relaxed structure and ground state", "method": {"name": "vdW-DF-cx", "program": "VASP 6.6.1", "in_general": "The crystal is relaxed with density functional theory in VASP, a plane-wave PAW code, using vdW-DF-cx, a nonlocal van der Waals functional, with spin. DFT starts from a learned potential's guess (PET-MAD or PET-OMat) where that lies near the starting structure, and from the starting structure too where the guess goes far. A few collinear magnetic orders are tried wherever a moment survives, and the relaxation keeps the starting symmetry unless such an order lowers it. All this is at 0 K, for perfectly ordered crystals, without zero-point energy, spin–orbit coupling or a Hubbard U. VASP gives the energies, forces and stresses, and our own optimiser moves the atoms and the cell, with the stress corrected for the finite cutoff."}, "structure": {"cell": {"a": 5.646, "c": 11.886}, "sites": [["Rb", "2b", "1/3", "2/3", 0], ["Sc", "2b", "1/3", "2/3", 0.3142], ["Se", "2a", 0, 0, 0.3489], ["Se", "2b", "1/3", "2/3", 0.652], ["O", "6c", 0.1568, 0.8432, 0.4169], ["O", "6c", 0.4915, 0.5085, 0.7145]], "relaxed_in": "vdW-DF-cx", "starting_structure": "a measured one from the Crystallography Open Database", "before_relaxation": {"space_group": "P6_3mc", "cell": {"a": 5.593, "c": 12.233}, "sites": [["Rb", "2b", "1/3", "2/3", 0], ["Sc", "2b", "1/3", "2/3", 0.31], ["Se", "2a", 0, 0, 0.346], ["Se", "2b", "1/3", "2/3", 0.6551], ["O", "6c", 0.1559, 0.8441, 0.4097], ["O", "6c", 0.4894, 0.5106, 0.7129]]}}, "values": {"volume_Å3_per_atom": 16.41, "density_g_per_cm3": 3.89, "formation_energy_eV_per_atom": -1.819, "band_gap_eV": 4.19, "least_direct_gap_eV": 4.21, "magnetic_order": "none"}, "measured": ["Measured at 298 K: a = 5.593 Å and c = 12.233 Å (Song and Ok, Inorganic Chemistry, 2015; COD 4342920). The relaxed volume is 1.0% smaller. In the measured cell, the relaxed fractional coordinates put every atom within 0.08 Å of its measured place. One Se atom's 3 nearest O in the measured crystal lie at a mean of 1.67 Å, and in the relaxed one the same atoms lie at a mean of 1.72 Å. Either the calculation or the measurement may be at fault, since published coordinates are often much less sure than the cell."], "notes_on_the_results": {"notes": ["Relaxed RbSc(SeO₃)₂: space group P6_3mc, 20 atoms in the primitive cell, 16.41 Å³ per atom, 3.89 g/cm³", "Neighbours: Rb has 9 O (6 at 2.99 and 3 at 3.07 Å) [3 more O at 3.73 Å]. Sc has 6 O (3 at 2.08 and 3 at 2.11 Å) [ScO₆ octahedron]. Se1 has 3 O at 1.73 Å [SeO₃ trigonal pyramid]. Se2 has 3 O at 1.72 Å [SeO₃ trigonal pyramid]. O1 has 1 Se at 1.73 Å, 1 Sc at 2.11 Å (Se–O–Sc 117°) and 2 Rb at 2.99 Å. O2 has 1 Se at 1.72 Å, 1 Sc at 2.08 Å (Se–O–Sc 171°) and 1 Rb at 3.07 Å. The shortest Rb–Sc distance is 3.73 Å.", "Formation energy: −1.819 eV per atom, from bcc Rb (space group Im-3m), hcp Sc (space group P6_3/mmc), trigonal Se (space group P3_121) and O₂ molecules.", "Magnetism: no moments survive from a start with parallel spins.", "Band gap (vdW-DF-cx): 4.19 eV, indirect, from a point near k = (0.12, 0, 0) to M. The least direct gap is 4.21 eV, at Γ. Here k is in the reciprocal axes of the conventional cell."]}, "run_times": {"this_calculation": ["VASP, vdW-DF-cx single point, 2 runs (20 atoms): 1.8 min (81 k-points) and 2.0 min (32 k-points, spin-polarised, light settings) on 32 vCPUs (AMD EPYC).", "The learned potential PET-OMat, finite-difference Hessian to precondition DFT's relaxation (20 atoms): 10 s on 4 vCPUs (AMD EPYC).", "VASP, vdW-DF-cx relaxation (20 atoms, 32 k-points, 4 steps): 3.3 min on 32 vCPUs (AMD EPYC).", "VASP, vdW-DF-cx single point with band energies (20 atoms, 32 k-points, bands at 59 k-points): 3.5 min on 32 vCPUs (AMD EPYC).", "Together these used 5.6 vCPU-hours."]}}